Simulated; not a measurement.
{"formula": "YMn4Al8", "space_group": "I4/mmm", "property": "magnetic moments under pressure", "method": {"name": "r²SCAN, from cells of slightly less and more volume with the shape and atoms relaxed, at 0 K", "program": "dft", "known_error": "In our tests of r²SCAN on three strongly magnetic metals, the net moment's fall with pressure was within 12% of the measured one in two of them, but three times too small in YFe₂, and in 29 crystals whose d ln m/d ln V was 1 or more, another meta-GGA found no magnetic order in half, and typically differed by a factor of two in the rest."}, "notes": ["The remaining notes are on the crystal's structure and ground state.", "A non-collinear magnetic order, of which none was calculated, may be lower.", "r²SCAN can give a metal moments that are too large, or that the real one lacks, and can choose the wrong order."], "caution": "The crystal's structure or ground state is in some doubt; see the notes after the results.", "values": {"log_moment_slope_with_log_volume": 1.44, "hydrostatic_bulk_modulus_GPa": 95.5}, "structure": {"cell": {"a": 8.892, "c": 5.088}, "sites": [["Y", "2a", 0, 0, 0], ["Mn", "8f", 0.25, 0.25, 0.25], ["Al", "8i", 0.3421, 0, 0], ["Al", "8j", 0.2786, 0.5, 0]], "relaxed_in": "r²SCAN", "starting_structure": "a calculated one from the Materials Project"}, "ground_state": {"method": "r²SCAN", "program": "dft", "energy_above_hull_meV_per_atom": 0, "magnetic_order": "antiferromagnetic"}, "notes_on_the_results": {"notes": ["With 2% less and more volume (steps of 0.02 in ln V), and the shape and atoms relaxed, in the same magnetic order, the pressure changes by +2.00 and −1.82 GPa, which is a bulk modulus of 95.5 GPa. Each 1% of volume changes a by 0.31% and c by 0.38%.", "The integral of the spin density's size, which is 1.01 μB per atom, changes by −2.91% when squeezed and by +2.83% when stretched, so d ln m/d ln V is 1.44.", "The remaining notes are on the crystal's structure and ground state.", "Against the structure on which the magnetic orders were first compared, the lowest one's relaxation strains the crystal by up to 2.3% and shifts atoms by up to 0.04 Å."]}, "run_times": {"this_property": ["r²SCAN relaxation in a fixed cell, 5 runs (26 atoms, 250 k-points, spin-polarised): from 21 s (1 step) to 40 s (3 steps) on 16 vCPUs (AMD EPYC), summing to 2.6 min."]}}